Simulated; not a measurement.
{"formula": "TiF3", "space_group": "R-3c", "property": "a calculation that gave no result", "of": "relaxed structure and ground state", "method": {"name": "AM05", "program": "VASP 6.6.1", "in_general": "The crystal is relaxed with density functional theory in VASP, a plane-wave PAW code, using AM05, a GGA functional, with spin. DFT starts from a learned potential's guess (PET-MAD or PET-OMat) where that lies near the starting structure, and from the starting structure too where the guess goes far. A few collinear magnetic orders are tried wherever a moment survives, and the relaxation keeps the starting symmetry unless such an order lowers it. All this is at 0 K, for perfectly ordered crystals, without zero-point energy, spin–orbit coupling, a Hubbard U or long-range dispersion forces. VASP gives the energies, forces and stresses, and our own optimiser moves the atoms and the cell, with the stress corrected for the finite cutoff."}, "notes": ["Its times may leave out other runs that it had begun."], "structure": {"relaxed_in": null, "starting_structure": "a measured one from the Crystallography Open Database", "before_relaxation": {"space_group": "R-3c", "cell": {"a": 5.434, "c": 13.642}, "sites": [["Ti", "6b", 0, 0, 0], ["F", "18e", 0.4397, 0, 0.25]]}}, "notes_on_the_results": {"notes": ["The electrons did not reach self-consistency."]}, "run_times": {"this_calculation": ["VASP, AM05 single point, with its SCF unconverged, 4 runs (8 atoms, 50 k-points, spin-polarised, light settings): 9.7 to 18 min each on 16 vCPUs, summing to 57 min.", "VASP, check of an input that wasn't run, unfinished, 2 runs: 2 to 3 s each on 16 vCPUs (AMD EPYC).", "Together these used 15 vCPU-hours."]}}